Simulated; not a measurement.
{"series": "Ions by the loss of H from SiH₃₋ₙ(OH)ₙ, in the gas", "what_changes": "the number of H ligands that OH replaces, n", "about": "These values are gathered from the members' own records, and the series may have further members that aren't given here. A pair of members is compared in the methods that have both. The methods disagree on it if two put it in opposite orders, each by more than any stated margin, and it's otherwise too close to tell if one is within that margin. Signs are counted likewise. A percentage is null where the mean size is within the margin. Agreement between methods doesn't show that they're right.", "quantities": [{"quantity": "the threshold at 0 K of dissociative attachment, with the electron on what is lost, in eV", "methods_and_checks": ["A threshold is the least energy that an electron has to bring for the parts at rest, with no barrier or resonance calculated, and a negative one means that the step gives out energy. Single points in PySCF, in a triple-zeta basis with diffuse functions (quadruple zeta for CCSD(T)), on ωB97X-D3(BJ) structures, with a shared spin–orbit shift and, unless the value is vertical, zero-point energy. A member may never have been made. Each ion has the lowest form that any start reached. Other isomers weren't searched for, and may lie lower. Thresholds of attachment aren't checked against measurements."], "members": [{"member": "e⁻ + SiH3 → SiH2 + H⁻", "ωB97M-V": 2.05, "PBE0-D3(BJ)": 2.45, "r²SCAN-D4": 2.54, "B2GP-PLYP-D3(BJ)": 2.44, "CCSD(T)": 2.21}, {"member": "e⁻ + SiH2(OH) → SiH(OH) + H⁻", "ωB97M-V": 1.46, "PBE0-D3(BJ)": 1.86, "r²SCAN-D4": 1.93, "B2GP-PLYP-D3(BJ)": 1.86, "CCSD(T)": 1.62}, {"member": "e⁻ + SiH(OH)2 → Si(OH)2 + H⁻", "ωB97M-V": 0.79, "PBE0-D3(BJ)": 1.21, "r²SCAN-D4": 1.27, "B2GP-PLYP-D3(BJ)": 1.2, "CCSD(T)": 0.98}], "agreement": {"margin": 0.05, "all methods": {"on_each_member's_sign": {"agree": 3, "disagree": 0}, "on_each_pair's_order": {"agree": 3, "disagree": 0}}, "PBE0-D3(BJ) against ωB97M-V": {"on_each_member's_sign": {"agree": 3, "disagree": 0}, "on_each_pair's_order": {"agree": 3, "disagree": 0}, "mean_difference": 0.407, "mean_absolute_difference_as_percent_of_the_mean_size": 28.4, "mean_absolute_difference_in_changes_between_members_as_percent_of_their_mean_size": 1.6}, "r²SCAN-D4 against ωB97M-V": {"on_each_member's_sign": {"agree": 3, "disagree": 0}, "on_each_pair's_order": {"agree": 3, "disagree": 0}, "mean_difference": 0.48, "mean_absolute_difference_as_percent_of_the_mean_size": 33.5, "mean_absolute_difference_in_changes_between_members_as_percent_of_their_mean_size": 1.6}, "B2GP-PLYP-D3(BJ) against ωB97M-V": {"on_each_member's_sign": {"agree": 3, "disagree": 0}, "on_each_pair's_order": {"agree": 3, "disagree": 0}, "mean_difference": 0.4, "mean_absolute_difference_as_percent_of_the_mean_size": 27.9, "mean_absolute_difference_in_changes_between_members_as_percent_of_their_mean_size": 1.6}, "CCSD(T) against ωB97M-V": {"on_each_member's_sign": {"agree": 3, "disagree": 0}, "on_each_pair's_order": {"agree": 3, "disagree": 0}, "mean_difference": 0.17, "mean_absolute_difference_as_percent_of_the_mean_size": 11.9, "mean_absolute_difference_in_changes_between_members_as_percent_of_their_mean_size": 2.4}}}, {"quantity": "the threshold at 0 K of dissociative ionisation, in eV", "methods_and_checks": ["A threshold is the least energy that an electron has to bring for the parts at rest, with no barrier or resonance calculated, and a negative one means that the step gives out energy. Single points in PySCF, in a triple-zeta basis with diffuse functions (quadruple zeta for CCSD(T)), on ωB97X-D3(BJ) structures, with a shared spin–orbit shift and, unless the value is vertical, zero-point energy. A member may never have been made. Each ion has the lowest form that any start reached. Other isomers weren't searched for, and may lie lower. The check that follows covers only the members that are marked as within it. On 16 measured thresholds of dissociative ionisation (of halomethanes, three hydrides and three carbonyls), ωB97M-V is off by a mean of 0.25 eV (2.1%), which passes the limit of 3% that was set beforehand, as do its trends."], "members": [{"member": "e⁻ + SiH3 → SiH2⁺ + H + 2 e⁻", "ωB97M-V": 11.86, "PBE0-D3(BJ)": 11.96, "r²SCAN-D4": 12.09, "B2GP-PLYP-D3(BJ)": 11.85, "CCSD(T)": 12.03}, {"member": "e⁻ + SiH2(OH) → SiH(OH)⁺ + H + 2 e⁻", "ωB97M-V": 10.93, "PBE0-D3(BJ)": 11.03, "r²SCAN-D4": 11.08, "B2GP-PLYP-D3(BJ)": 10.96, "CCSD(T)": 11.11}, {"member": "e⁻ + SiH(OH)2 → Si(OH)2⁺ + H + 2 e⁻", "ωB97M-V": 10.67, "PBE0-D3(BJ)": 10.74, "r²SCAN-D4": 10.74, "B2GP-PLYP-D3(BJ)": 10.7, "CCSD(T)": 10.84}], "agreement": {"margin": 0.05, "all methods": {"on_each_member's_sign": {"agree": 3, "disagree": 0}, "on_each_pair's_order": {"agree": 3, "disagree": 0}}, "PBE0-D3(BJ) against ωB97M-V": {"on_each_member's_sign": {"agree": 3, "disagree": 0}, "on_each_pair's_order": {"agree": 3, "disagree": 0}, "mean_difference": 0.09, "mean_absolute_difference_as_percent_of_the_mean_size": 0.8, "mean_absolute_difference_in_changes_between_members_as_percent_of_their_mean_size": 2.5}, "r²SCAN-D4 against ωB97M-V": {"on_each_member's_sign": {"agree": 3, "disagree": 0}, "on_each_pair's_order": {"agree": 3, "disagree": 0}, "mean_difference": 0.15, "mean_absolute_difference_as_percent_of_the_mean_size": 1.3, "mean_absolute_difference_in_changes_between_members_as_percent_of_their_mean_size": 13.4}, "B2GP-PLYP-D3(BJ) against ωB97M-V": {"on_each_member's_sign": {"agree": 3, "disagree": 0}, "on_each_pair's_order": {"agree": 3, "disagree": 0}, "mean_difference": 0.0167, "mean_absolute_difference_as_percent_of_the_mean_size": 0.2, "mean_absolute_difference_in_changes_between_members_as_percent_of_their_mean_size": 3.4}, "CCSD(T) against ωB97M-V": {"on_each_member's_sign": {"agree": 3, "disagree": 0}, "on_each_pair's_order": {"agree": 3, "disagree": 0}, "mean_difference": 0.173, "mean_absolute_difference_as_percent_of_the_mean_size": 1.6, "mean_absolute_difference_in_changes_between_members_as_percent_of_their_mean_size": 0.8}}}, {"quantity": "the threshold at 0 K of dissociative attachment, with the electron on what remains, in eV", "methods_and_checks": ["A threshold is the least energy that an electron has to bring for the parts at rest, with no barrier or resonance calculated, and a negative one means that the step gives out energy. Single points in PySCF, in a triple-zeta basis with diffuse functions (quadruple zeta for CCSD(T)), on ωB97X-D3(BJ) structures, with a shared spin–orbit shift and, unless the value is vertical, zero-point energy. A member may never have been made. Each ion has the lowest form that any start reached. Other isomers weren't searched for, and may lie lower. Thresholds of attachment aren't checked against measurements."], "members": [{"member": "e⁻ + SiH3 → SiH2⁻ + H", "ωB97M-V": 1.84, "PBE0-D3(BJ)": 1.79, "r²SCAN-D4": 1.84, "B2GP-PLYP-D3(BJ)": 1.92, "CCSD(T)": 1.86}, {"member": "e⁻ + SiH2(OH) → SiH(OH)⁻ + H", "ωB97M-V": 2.0, "PBE0-D3(BJ)": 1.98, "r²SCAN-D4": 2.05, "B2GP-PLYP-D3(BJ)": 2.09, "CCSD(T)": 2.04}], "agreement": {"margin": 0.05, "all methods": {"on_each_member's_sign": {"agree": 2, "disagree": 0}, "on_each_pair's_order": {"agree": 1, "disagree": 0}}, "PBE0-D3(BJ) against ωB97M-V": {"on_each_member's_sign": {"agree": 2, "disagree": 0}, "on_each_pair's_order": {"agree": 1, "disagree": 0}, "mean_difference": -0.035, "mean_absolute_difference_as_percent_of_the_mean_size": 1.8, "mean_absolute_difference_in_changes_between_members_as_percent_of_their_mean_size": 18.8}, "r²SCAN-D4 against ωB97M-V": {"on_each_member's_sign": {"agree": 2, "disagree": 0}, "on_each_pair's_order": {"agree": 1, "disagree": 0}, "mean_difference": 0.025, "mean_absolute_difference_as_percent_of_the_mean_size": 1.3, "mean_absolute_difference_in_changes_between_members_as_percent_of_their_mean_size": 31.2}, "B2GP-PLYP-D3(BJ) against ωB97M-V": {"on_each_member's_sign": {"agree": 2, "disagree": 0}, "on_each_pair's_order": {"agree": 1, "disagree": 0}, "mean_difference": 0.085, "mean_absolute_difference_as_percent_of_the_mean_size": 4.4, "mean_absolute_difference_in_changes_between_members_as_percent_of_their_mean_size": 6.3}, "CCSD(T) against ωB97M-V": {"on_each_member's_sign": {"agree": 2, "disagree": 0}, "on_each_pair's_order": {"agree": 1, "disagree": 0}, "mean_difference": 0.03, "mean_absolute_difference_as_percent_of_the_mean_size": 1.6, "mean_absolute_difference_in_changes_between_members_as_percent_of_their_mean_size": 12.5}}}]}